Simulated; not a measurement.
{"formula": "Al4SnSe7", "space_group": "Pmn2_1", "property": "refractive index and optical absorption", "method": {"name": "r²SCAN+rVV10 by independent particles, moved to HSE06's gap, without excitons, local fields, phonons or spin–orbit coupling", "program": "dft", "known_error": "In our tests on 54 crystals with direct gaps over 1.2 eV, it missed the refractive index measured below the gap by 3% on average, while Abbe numbers were about a quarter too high, and absorption near the edge was often only half the measured."}, "notes": ["The onsets share the error of HSE06's gap. In our tests on 150 semiconductors to which it gave 1 to 4 eV, HSE06 missed the measured gap by 0.3 eV on average, and was up to about 1 eV too narrow in ionic ones.", "Coordinates of k are in the reciprocal axes of the conventional cell.", "The remaining notes are on the crystal's structure and ground state.", "The crystal lies 19 meV per atom above another structure of this formula, one built by analogy with a form of Ga₄SnSe₇, in space group Pc.", "The gap in r²SCAN+rVV10 is typically 20 to 30% too narrow, by our tests."], "caution": "Some of these results are doubtful; see the notes after them.", "structure": {"cell": {"a": 15.427, "b": 6.623, "c": 6.251}, "sites": [["Al", "4b", 0.1236, 0.1591, 0], ["Al", "4b", 0.2464, 0.6798, 0.0075], ["Sn", "2a", 0, 0.4758, 0.5405], ["Se", "2a", 0, 0.3591, 0.1001], ["Se", "4b", 0.1187, 0.1688, 0.6123], ["Se", "4b", 0.1191, 0.8287, 0.1267], ["Se", "4b", 0.2452, 0.6709, 0.6176]], "relaxed_in": "r²SCAN+rVV10", "starting_structure": "a calculated one from the Alexandria database"}, "values": {"refractive_index_at_long_wavelengths": 2.44, "electronic_permittivity": 5.94, "refractive_index_at_589_nm": 2.59, "refractive_index_at_589_nm_by_polarisation": {"along a": 2.58, "along b": 2.56, "along c": 2.64}, "birefringence_at_long_wavelengths": 0.059, "birefringence_at_589_nm": 0.09, "abbe_number": 12, "onset_of_direct_absorption_at_1_per_μm_eV": 3.31, "onset_above_band_gap_eV": 0.24, "onset_of_direct_absorption_at_10_per_μm_eV": 3.5, "direct_absorption_at_589_nm_per_μm": 0, "efficiency_of_an_ideal_solar_cell_0.5_μm_thick_by_direct_absorption_percent": 2.1}, "ground_state": {"method": "r²SCAN+rVV10", "program": "dft", "energy_above_hull_meV_per_atom": 19, "magnetic_order": "none"}, "notes_on_the_results": {"notes": ["Every transition is moved up by 0.49 eV, which makes the least direct gap 3.14 eV, as in HSE06. The band gap in HSE06 is 3.07 eV, and without phonons nothing is absorbed between the two.", "The transition across r²SCAN+rVV10's least direct gap, at a point near k = (0, 0, 0.32), is forbidden or nearly so: its Kane energy 2|p|²/m is under 0.01 eV. The first transition at that point whose mean Kane energy is 1 eV or more lies 0.79 eV higher.", "The polarisations' onsets lie close together: their spread, from where one reaches 1 per μm to where all do, is 0.02 eV.", "Up to 10 eV, the mean ε₂, smoothed by 0.1 eV, has peaks of 8.2 at 4.6 eV and 9.9 at 6.5 eV.", "Sunlight (AM1.5G) offers 1.5 mA/cm² above the band gap of 3.07 eV, of which a film 500 nm thick on a mirror, with no reflection at its front, absorbs 0.8 by direct transitions. With only the radiative loss of a perfect absorber with that gap, a film's efficiency would be 2.1%.", "Spin–orbit coupling, which is left out, narrows the least direct gap by 0.05 eV, and may move the onsets by as much."]}, "run_times": {"this_property": ["HSE06 single point with band energies (24 atoms, 18 k-points, bands at 7 k-points): 58 s on 32 vCPUs (Intel Xeon).", "r²SCAN+rVV10 single point with independent-particle optics (24 atoms, 36 k-points, 18-point k-mesh for the optics, 253 bands, k·p interpolation between the k-points): 88 s on 16 vCPUs (Intel Xeon).", "r²SCAN+rVV10 single point with independent-particle optics (24 atoms, 36 k-points, 1 k-point for the optics, 50 empty bands): 78 s on 16 vCPUs (Intel Xeon).", "Together these used 75 vCPU-minutes."]}}